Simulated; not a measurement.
{"formula": "Ba2AuGa7", "space_group": "P-4m2", "property": "optical response and colour of a metal", "method": {"name": "r²SCAN", "program": "dft", "known_error": "In our tests on 21 metals, its reflectance near 633 nm missed the measured one by 4 percentage points in the median, but by 19 to 28 in copper, TiN and AuAl₂, and in an earlier test by 38 in VN."}, "notes": ["The spectrum is that of independent particles, without local fields or spin–orbit coupling. The free electrons' damping isn't calculated, but taken as 0.1 eV. The transitions between bands are smeared by 0.1 eV, and their lifetimes, which would smooth peaks and dips, are left out.", "A reflectance is a flat surface's at normal incidence, and the colour is that of its mirror reflection in daylight. They and ε are means over polarisations. The film is free-standing and has that mean ε, and the sunlight is AM1.5G. The sphere is far smaller than the wavelength, and a value for a range is a mean over photon energy.", "The lowest plasmon is taken as the first energy at which ε₁ rises through zero with an ε₂ under 2, or under 5 if that zero is sharp. The strongest peak of energy loss can lie far higher. Over 8 eV ε₁ often grazes zero, so the plasmon can be many eV wide, and another zero could have counted. Its energy hasn't been tested against measurement."], "values": {"unscreened_plasma_energy_of_free_electrons_eV": 4.44, "least_unscreened_plasma_energy_over_polarisations_eV": 2.89, "polarisation_of_plasmon_and_onset": "across c", "lowest_plasmon_eV": 11.81, "interband_onset_eV": null, "reflectance_percent": {"450 nm": 56, "550 nm": 59, "633 nm": 59, "650 nm": 59}, "permittivity_at_633_nm": {"ε1": -3.0, "ε2": 24}, "interband_ε2": {"0.5 eV": 69, "0.75 eV": 37, "1 eV": 26, "1.25 eV": 21, "1.5 eV": 22, "2 eV": 24, "3 eV": 16, "5 eV": 6.1}, "plasmonic_quality_−ε1/ε2_at_633_nm": 0.12, "colour_CIELAB": {"L*": 81, "a*": 0, "b*": 2, "C*": 2}, "sunlight_absorbed_by_an_opaque_piece_percent": 38, "daylight_through_a_10_nm_film_percent": 20, "width_of_hyperbolic_range_eV": 0.0, "absorption_of_a_small_sphere_in_water_um2_per_um3": {"400 to 700 nm": 14, "700 to 1350 nm": 5.7}, "mean_interband_ε2_from_800_to_2500_nm": 32}, "structure": {"cell": {"a": 4.554, "c": 10.842}, "sites": [["Ba", "2g", 0, 0.5, 0.2508], ["Au", "1a", 0, 0, 0], ["Ga", "1b", 0.5, 0.5, 0], ["Ga", "1c", 0.5, 0.5, 0.5], ["Ga", "1d", 0, 0, 0.5], ["Ga", "2g", 0, 0.5, 0.6291], ["Ga", "2g", 0, 0.5, 0.874]], "relaxed_in": "r²SCAN", "starting_structure": "a calculated one from the Alexandria database"}, "ground_state": {"method": "r²SCAN", "program": "dft", "energy_above_hull_meV_per_atom": 23, "magnetic_order": "none"}, "notes_on_the_results": {"notes": ["The free electrons' plasma energy is 4.44 eV (5.0 across c and 2.9 along c). The plasmon is given for light polarised across c, where the crystal conducts best. That polarisation's ε₁ first rises through zero at 1.48 eV, but with an ε₂ of 25 that is too damped to count as a plasmon. The lowest zero that is sharp, or has little loss, is the plasmon at 11.81 eV.", "For light polarised across c, the ε₂ of the transitions between bands is already over 1 at 0.3 eV, the lowest energy that is looked at, so no onset is given. A clear window, in which it stays under 1 just above the plasmon, is looked for only where the plasmon lies under 5 eV.", "At 633 nm, by axis, ε is −5.9 + 26i across c and 2.8 + 21i along c. Depending on the polarisation, it reflects 62% across c and 52% along c, a contrast of 10 points.", "The absorption of a small sphere of it in water has no strong, clear peak between 0.5 and 5 eV, but rises to 91 μm² per μm³ by 5 eV. The sphere's plasmon needs ε₁ near −3.5 and a small ε₂.", "From 1.70 eV to 2.21 eV, ε₁ is negative for one polarisation and positive for another. But to count as hyperbolic it has to be larger in size than ε₂ in both, and no such range is 0.05 eV wide. Within that stretch it comes nearest at 1.92 eV, where ε is −5.4 + 27i across c and 2.9 + 21i along c.", "The remaining notes are on the crystal's structure and ground state.", "Another structure of this formula, one built by analogy with a form of Ca₂AuGa₇, in space group P4mm, lies 16 meV per atom below the crystal."]}, "run_times": {"this_property": ["r²SCAN single point with independent-particle optics (10 atoms, 256 k-points, 128-point k-mesh for the optics, 140 bands, k·p interpolation between the k-points): 97 s on 4 vCPUs (AMD EPYC)."]}}